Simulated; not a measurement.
{"formula": "Th2Fe7", "space_group": "R-3m", "property": "a calculation that gave no result", "of": {"calculation": "magnetocrystalline anisotropy", "settings": {"functional": "r2SCAN", "self-consistent": false}}, "method": {"name": "magnetocrystalline anisotropy, for the crystal as relaxed in r²SCAN", "program": "dft"}, "notes": ["The remaining notes are on the crystal's structure and ground state.", "r²SCAN puts the magnetic metals Cr, Fe and Co too low in energy beside many of their compounds, so one that has been made can seem unstable, most of all where that element is among its competing phases.", "r²SCAN can give a metal moments that are too large, or that the real one lacks, and can choose the wrong order."], "structure": {"cell": {"a": 5.172, "c": 37.274}, "sites": [["Th", "6c", 0, 0, 0.3514], ["Th", "6c", 0, 0, 0.4494], ["Fe", "3a", 0, 0, 0], ["Fe", "6c", 0, 0, 0.1122], ["Fe", "6c", 0, 0, 0.2218], ["Fe", "9d", 0.5, 0, 0.5], ["Fe", "18h", 0.1684, 0.8316, 0.7243]], "relaxed_in": "r²SCAN", "starting_structure": "a calculated one from the Materials Project"}, "ground_state": {"method": "r²SCAN", "program": "dft", "energy_above_hull_meV_per_atom": 35, "magnetic_order": "ferromagnetic"}, "notes_on_the_results": {"notes": ["The anisotropy is not settled, since the finest k-mesh gives K = 0.36 MJ/m³, but only to within about 0.71. Spin–orbit coupling is added to the collinear state by second variation. In r²SCAN the spin moments within atomic spheres are Th1 −0.45, Th2 −0.43, Fe1 2.54, Fe2 2.72, Fe3 2.69, Fe4 2.68, Fe5 2.60 μB. The net spin moment gives μ₀M = 1.26 T. The magnetic atoms are taken to be those of Fe1, Fe2, Fe3, Fe4 and Fe5. The finest k-mesh has 3,969 points, with 160 empty bands and a smearing of 0.1 eV."]}, "run_times": {"this_calculation": ["r²SCAN single point with force-theorem magnetic anisotropy, 3 runs (18 atoms, 147 k-points, spin-polarised): from 1.7 min to 6.8 min (3,969-point k-mesh for the non-self-consistent bands) on 16 vCPUs, summing to 14 min.", "pymatgen, Ewald sums of magnetic dipoles: 1 s on 4 vCPUs (AMD EPYC).", "Together these used 3.6 vCPU-hours."]}}